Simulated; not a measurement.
{"formula": "In2O3", "space_group": "Ia-3", "property": "doping limits", "method": {"name": "r²SCAN supercells of the charged native defects, at one k-point, corrected for their size, and set against HSE06's band edges, with the energies of some that come near setting a limit from a larger supercell of 160 atoms", "program": "VASP 6.6.1, with our DFT code for the band edges and the permittivity, and pydefect 0.10.1 for the correction", "known_error": "Where two crystals' limits differed by 0.75 eV or more, the one with the lower value had reached the higher measured carrier density in 26 of 26 p-type pairs, mostly against three oxides, and 36 of 47 n-type ones, and in wide gaps the limits can be too hopeful by 0.7 eV or more."}, "notes": ["The limits are from vacancies of In and O; interstitial In and O; the antisites O on In and In on O. Net charges are in brackets, with any spin. With its electrons paired, each is taken at its usual charges, or, if it has none, at growing charges of both signs, up to one that is too great for it, and beyond 4 only as far as its ions' full charges lead. Unpaired electrons are tried where one of those states has a level for them. A listed state needn't be the defect's stable one anywhere in the gap, and at a high charge may include carriers that the host traps beside it. The supercell has 80 atoms, and its images lie 10.2 Å apart. There, at one mean-value k-point, away from Γ, VASP relaxed 52 defect structures with PBEsol, and then, with r²SCAN, each defect's best at each charge that it held. A relaxation stops, often at its first step in the second functional, once it is predicted to gain under 4 meV more in the first or 8 meV in the second, and that gain is counted. One that runs out of steps may have up to 50 meV left. The size correction (after Kumagai and Oba) uses a static permittivity of 10.5.", "A limit is the Fermi level at which the first of these native defects costs nothing, and says nothing of whether a dopant dissolves or is shallow.", "The remaining notes are on the crystal's structure and ground state.", "The gap of an oxide of Zn, Cd, In or tetravalent Sn in r²SCAN is often half the real one."], "caution": "Some of these results are doubtful; see the notes after them.", "structure": {"cell": {"a": 10.158}, "sites": [["In", "8a", 0, 0, 0], ["In", "24d", 0.2839, 0, 0.25], ["O", "48e", 0.0954, 0.1402, 0.6321]], "relaxed_in": "r²SCAN", "starting_structure": "a measured one from the Crystallography Open Database"}, "values": {"host_band_gap_eV": 2.6, "p_type_limit_above_valence_band_eV": 0.94, "n_type_limit_below_conduction_band_eV": -2.18, "growth_for_these_limits": "the best for each doping"}, "ground_state": {"method": "r²SCAN", "program": "our DFT code", "energy_above_hull_meV_per_atom": 0, "magnetic_order": "none"}, "notes_on_the_results": {"notes": ["Aligned by the mean electrostatic potential, HSE06's valence-band top lies 0.72 eV below r²SCAN's, and its conduction-band bottom 0.21 eV above r²SCAN's, whose gap is 1.66 eV with the supercell's settings. The chemical potentials are bounded by the crystal's competing phases, calculated in our DFT code with r²SCAN at 0 K, and by O₂ at 1000 K and 1 bar, with free energies from CODATA and the NIST-JANAF tables. Any lower form of its own formula is ignored.", "With r²SCAN, VASP also relaxed the defects that come within 0.2 eV of setting a limit in a larger supercell, of 160 atoms whose images lie 14.4 Å apart, and corrected them likewise. That changed their energies by −0.01 eV for the O vacancy (2+), 0.00 eV for the In vacancy (3−) and −0.33 eV for interstitial O (2−). The results include those changes, while the structures and the other defects' energies are the first cell's. The first cell alone gave a p-type limit of 0.94 eV and an n-type limit of −2.31 eV. In our tests, doubling the cell once more moved such defects' pinning levels by 0.03 eV on average, either way, and by 0.16 at most.", "p-type limit: 0.94 eV, counted from the valence-band top into the gap. With the Fermi level there, the O vacancy (2+) costs nothing. This is in the growth that favours p-type doping most, with chemical potentials, counted from the elements at 0 K, of −2.98 eV for In and −1.10 eV for O, in equilibrium with O₂ gas at 1000 K and 1 bar.", "In that growth, with the Fermi level at the valence-band top, the formation energies, in the order in which the donors would pin it, are −1.88 eV for the O vacancy (2+), −0.94 eV for interstitial In (3+), 0.68 eV for In on O (5+), 0.85 eV for In on O (4+, spin 1/2), 1.27 eV for In on O (3+), 0.48 eV for the O vacancy (+, spin 1/2), 1.56 eV for interstitial In (2+, spin 1/2), 5.06 eV for O on In (2+, spin 3/2), 4.31 eV for interstitial In (+) and 5.68 eV for O on In (+, spin 1). Around the O vacancy (2+), its 4 nearest In (at first 2.14 to 2.23 Å away) move about 0.2 Å outwards.", "n-type limit: −2.18 eV, counted from the conduction-band bottom into the gap, and so inside the band. Only with the Fermi level there would interstitial O (2−) cost nothing. This is in the growth that favours n-type doping most, with chemical potentials, counted from the elements at 0 K, of −0.03 eV for In and −3.07 eV for O, in equilibrium with solid InO from Alexandria. The limit depends on how stable solid InO really is, for which only a predicted structure was used.", "In that growth, with the Fermi level at the conduction-band bottom, the formation energies, in the order in which the acceptors would pin it, are 4.37 eV for interstitial O (2−), 6.91 eV for the In vacancy (3−), 7.48 eV for the In vacancy (2−, spin 1/2), 11.48 eV for O on In (3−), 4.93 eV for interstitial O (−, spin 1/2), 10.93 eV for O on In (2−, spin 1/2) and 10.64 eV for O on In (−). Where a defect costs more at a greater charge, by these energies it never takes that charge with the Fermi level in the gap. Interstitial O (2−) has 4 In at 2.13 to 2.21 Å and 3 O at 2.53 Å.", "HSE06 often falls short in a gap this wide. DD-RSH-CAM, a hybrid whose exact exchange follows the crystal's screening in r²SCAN, puts the band edges 3.7 eV apart, by our DFT code and without spin–orbit coupling. In oxides that is often 0.5 eV or more too wide. With its edges in place of HSE06's, the same defects would give a p-type limit of 1.85 eV and an n-type limit of −2.00 eV. In our tests on four oxides and nitrides, published n-type limits lay within about 0.2 eV of DD-RSH-CAM's, and three p-type ones between the two hybrids'.", "O on In (3+) is left out, since it doesn't hold that charge here, and takes electrons from the valence band or from distant atoms. In on O (+), O on In (5−), O on In (4−) and In on O (−) are left out, since each doesn't hold that charge here, and gives electrons to the conduction band or to distant atoms. Whether a defect holds a charge was tested only in PBEsol or r²SCAN, so a state that is left out might be held with the Fermi level between r²SCAN's band edge and HSE06's. The n-type limit lies beyond r²SCAN's own band edge, so such a state could pin the Fermi level sooner. A hole or an electron in a wide orbital that is made of a band's own states is taken to move with that band's edge from r²SCAN to HSE06. The formation energies above include that change, which is 0.42 eV for interstitial In (+) and 0.21 eV for interstitial In (2+, spin 1/2). Far inside a band, a charge state that wasn't calculated can form first. So may one that the defect doesn't hold at the band's edge. Such a limit can therefore be too hopeful, by up to about 1 eV."]}, "run_times": {"this_property": ["Our DFT code, r²SCAN single point (40 atoms, 3×3×3 k-mesh): 7 s on 4 vCPUs (AMD EPYC).", "Our DFT code, HSE06 single point with band energies (40 atoms, 3×3×3 k-mesh, bands at 4 k-points): 1.7 min on 32 vCPUs (AMD EPYC).", "Our DFT code, r²SCAN single point with band energies (40 atoms, 32 k-points, bands at 4 k-points): 18 s on 4 vCPUs (AMD EPYC).", "Our DFT code, r²SCAN DFPT Γ-point phonons, permittivity and Born charges with their ground state (40 atoms, 3×3×3 k-mesh, 3×3×3 k-mesh for the density and further k-points of its own for the field's response): 2.6 min on 16 vCPUs (AMD EPYC).", "pydefect, finite-size charge corrections, 74 runs: 2 to 3 s each on 4 vCPUs, summing to 2.6 min.", "Our DFT code, r²SCAN DFPT permittivity and Born charges with their ground state (40 atoms, 3×3×3 k-mesh, 3×3×3 k-mesh for the density and further k-points of its own for the field's response): 66 s on 16 vCPUs (AMD EPYC).", "Our DFT code, RPA@r²SCAN dielectric matrix at one q-point with its ground state (40 atoms, 1 k-point, 2,186 empty bands, 100 eV screening cutoff): 75 s on 16 vCPUs (AMD EPYC).", "Our DFT code, DD-RSH-CAM single point (40 atoms, 3×3×3 k-mesh): 2.2 min on 16 vCPUs (AMD EPYC).", "Our DFT code, DD-RSH-CAM's screened stand-in single point with band energies (40 atoms, 3×3×3 k-mesh, bands at 4 k-points): 3.5 min on 32 vCPUs (AMD EPYC).", "Its runs, timed or not, include those on the perfect crystal, and any on an element, but not those behind its hull of competing phases."]}}